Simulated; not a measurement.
{"material": "NiAl on c-BN(110)", "family": "contacts to nitride semiconductors", "design": {"semiconductor": "c-BN", "face": "(110)", "contact": "NiAl"}, "name": "NiAl on c-BN(110)", "semiconductor": "c-BN", "semiconductor_face": "(110)", "contact": "NiAl", "contact_structure": "CsCl type", "contact_space_group": "Pm-3m", "spin": "none, so any magnetic order is left out", "terminating_element": null, "segregated_element": null, "method": "Periodic cells of alternating semiconductor and contact, each with two interfaces and its own orientation of the contact, which takes the strain. The learned potential PET-MAD chose each cell's endings and arrangement. Our DFT code then relaxed all but the semiconductor's middle in r²SCAN (PAW, 480 eV). A barrier joins r²SCAN's Fermi level to the bulk's HSE06 band edges through the electrostatic potential in that middle, with spin–orbit coupling in the valence edge. It and the interface energy are means of the cell's two interfaces. The interface energy is against the bulk semiconductor and the strained contact, whose strain energy is the learned potential's, at the chemical potentials given, which are in the middle of any range that is left free, and against the pure element for any added atoms. That with no reservoir has each cell at the potentials that favour it least, of those that the two crystals allow. A relaxation has settled once its forces are under 0.12 eV/Å and the next step promises under 0.03 eV, or once they are under 0.35 eV/Å and two steps have gained under 0.03 eV.", "check_against_measurements": {"summary": "This method failed its comparison with measurements on such contacts. Against published electron barriers of 13 contacts on GaN and AlN, it was 1.16 eV off (root mean square), though studies of n-type and p-type layers differ by more than that among themselves. Within one study, the difference between two contacts was 1.00 eV off, which is worse than the 0.42 eV of predicting none. AlGaN₂, BN, most compounds and interface energies are unchecked. That comparison came before the search was made to favour stoichiometric faces, and a rerun of most of its cases was still worse than predicting none. The calculated gaps of GaN and AlN are 3.15 and 5.61 eV, against a measured 3.43 (Liu et al., MRS Proceedings) and 6.02 (Physical Review B 82, 075208, 2010). So these values are this method's, and aren't known to be a real contact's.", "properties": {}}, "notes": ["every interface is clean and at 0 K; the search lets the outer 3 to 4 Å of each crystal mix, which for a reactive metal can take up most or all of the contact, as that may be only 11 Å thick", "the search is short and can miss the lowest arrangement, and the barriers have no image lowering or band bending", "the k-mesh is shifted to leave out the zone's centre, so states at a band's very edge aren't sampled; a negative barrier means that the Fermi level lies in the band, and its size is rough", "VASP supplied the band edges' small steps from the k-mesh to the true extrema, and the spin–orbit shift", "in choosing the cells, any more or less N than a stoichiometric face has was priced at whichever end of the semiconductor's range of chemical potentials favours it least"], "electron_barrier_eV": 2.78, "hole_barrier_eV": 3.01, "hse06_band_gap_eV": 5.78, "interface_energy_J_per_m2": 3.84, "interface_energy_with_no_reservoir_J_per_m2": 4.23, "values_are": "means over the cells", "cells_without_a_result": 0, "barrier_standard_error_eV": 0.19, "barrier_standard_error_is": "from the 0.27 eV by which such a contact's cells usually scatter", "chemical_potentials_against_the_elements_eV": {"B": -1.32, "N": -1.32, "Ni": -0.68, "Al": -0.68}, "cells": [{"contact_face": "(110)", "contact_strains_percent": [3.0, 3.0], "area_angstrom2": 36.9, "formula": "Al21B64N64Ni19", "electron_barrier_eV": 2.6, "hole_barrier_eV": 3.18, "interface_energy_J_per_m2": 3.74, "k_mesh": [6, 4, 1], "largest_force_eV_per_angstrom": 0.157, "relaxation_settled": true, "thickest_mixed_layer_angstrom": 0.0, "contact_atoms": 40, "contact_atoms_over_3.6_angstrom_from_the_semiconductors": 30, "structure_from_the_learned_potential": {"lattice_angstrom": [[5.11, 0.0, 0.0], [0.0, 7.227, 0.0], [2.119, -3.012, 34.662]], "species": ["Ni", "Al", "Ni", "Al", "Ni", "Al", "Al", "Al", "Ni", "Al", "Ni", "N", "B", "N", "N", "N", "B", "B", "B", "N", "B", "B", "N", "N", "N", "B", "B", "N", "N", "N", "N", "B", "B", "B", "B", "B", "N", "B", "N", "B", "B", "N", "N", "B", "N", "N", "B", "N", "B", "N", "B", "N", "N", "N", "N", "B", "B", "B", "B", "N", "N", "N", "N", "B", "B", "B", "B", "N", "N", "N", "N", "B", "B", "B", "B", "N", "N", "N", "N", "B", "B", "B", "B", "N", "N", "N", "N", "B", "B", "B", "B", "N", "N", "N", "N", "B", "B", "B", "B", "B", "N", "B", "N", "B", "N", "B", "N", "N", "N", "B", "N", "B", "N", "B", "B", "B", "B", "B", "N", "N", "B", "N", "N", "B", "N", "B", "N", "N", "B", "B", "N", "B", "B", "B", "N", "N", "N", "B", "N", "Ni", "Al", "Ni", "Al", "Al", "Al", "Ni", "Al", "Ni", "Al", "Ni", "Ni", "Al", "Ni", "Al", "Ni", "Al", "Ni", "Al", "Ni", "Al", "Ni", "Al", "Ni", "Al", "Ni", "Al", "Ni", "Al"], "cartesian_positions_angstrom": [[4.535, 3.433, -13.403], [3.777, 0.968, -13.358], [2.912, 5.789, -13.354], [1.989, 3.397, -13.348], [1.229, 0.967, -13.284], [0.376, 5.79, -13.256], [3.633, 4.488, -11.505], [0.244, 2.336, -11.484], [2.781, 2.06, -11.398], [2.228, 6.993, -11.364], [4.814, 0.023, -11.347], [5.099, 6.287, -9.581], [3.815, 5.431, -9.569], [0.045, 2.645, -9.552], [2.495, 6.291, -9.561], [2.586, 2.653, -9.515], [3.845, 1.848, -9.488], [1.333, 1.902, -9.374], [1.24, 5.591, -9.309], [1.275, 4.495, -8.321], [2.583, 3.63, -8.309], [5.11, 3.614, -8.309], [3.836, 0.859, -8.309], [3.841, 4.5, -8.305], [1.282, 0.865, -8.293], [5.102, -0.01, -8.299], [2.556, -0.008, -8.283], [5.113, 2.702, -7.027], [2.559, 2.705, -7.024], [2.557, 6.306, -7.021], [5.114, 6.31, -7.021], [3.838, 5.406, -7.009], [3.839, 1.8, -7.004], [1.281, 1.81, -6.995], [1.28, 5.421, -6.974], [5.109, 3.607, -5.73], [3.835, 0.899, -5.746], [2.558, 3.615, -5.735], [3.835, 4.51, -5.75], [2.558, 0.001, -5.74], [0.004, -0.003, -5.735], [1.276, 4.512, -5.743], [1.279, 0.903, -5.751], [3.833, 1.809, -4.457], [5.114, 2.704, -4.466], [0.001, 6.331, -4.468], [3.836, 5.423, -4.463], [2.555, 2.714, -4.472], [1.28, 5.428, -4.456], [2.557, 6.334, -4.475], [1.284, 1.804, -4.459], [3.832, 4.517, -3.194], [3.832, 0.903, -3.194], [1.278, 4.517, -3.194], [1.278, 0.903, -3.194], [0.0, 0.0, -3.194], [0.0, 3.613, -3.194], [2.555, 0.0, -3.194], [2.555, 3.613, -3.194], [0.0, 6.323, -1.916], [0.0, 2.71, -1.916], [2.555, 6.323, -1.916], [2.555, 2.71, -1.916], [1.278, 1.807, -1.916], [1.278, 5.42, -1.916], [3.832, 1.807, -1.916], [3.832, 5.42, -1.916], [1.278, 0.903, -0.639], [1.278, 4.517, -0.639], [3.832, 0.903, -0.639], [3.832, 4.517, -0.639], [2.555, 3.613, -0.639], [2.555, 7.227, -0.639], [5.11, 3.613, -0.639], [5.11, 7.227, -0.639], [2.555, 2.71, 0.639], [2.555, 6.323, 0.639], [0.0, 2.71, 0.639], [0.0, 6.323, 0.639], [3.832, 5.42, 0.639], [3.832, 1.807, 0.639], [1.278, 5.42, 0.639], [1.278, 1.807, 0.639], [3.832, 4.517, 1.916], [3.832, 0.903, 1.916], [1.278, 4.517, 1.916], [1.278, 0.903, 1.916], [0.0, 0.0, 1.916], [0.0, 3.613, 1.916], [2.555, 0.0, 1.916], [2.555, 3.613, 1.916], [0.0, 6.323, 3.194], [0.0, 2.71, 3.194], [2.555, 6.323, 3.194], [2.555, 2.71, 3.194], [1.278, 1.807, 3.194], [1.278, 5.42, 3.194], [3.832, 1.807, 3.194], [3.832, 5.42, 3.194], [2.559, 3.61, 4.465], [1.272, 0.906, 4.472], [-0.002, 3.609, 4.459], [1.275, 4.513, 4.468], [-0.003, 0.0, 4.455], [3.835, 4.514, 4.463], [2.554, 0.001, 4.463], [3.832, 0.904, 4.463], [2.556, 2.707, 5.757], [-0.002, 2.701, 5.743], [1.283, 1.803, 5.74], [-0.009, 6.318, 5.748], [3.829, 1.801, 5.728], [2.555, 6.315, 5.746], [3.825, 5.411, 5.73], [1.277, 5.42, 5.732], [0.0, 0.004, 6.981], [-0.002, 3.608, 6.993], [2.548, 3.604, 7.018], [3.832, 0.891, 7.014], [1.278, 0.886, 7.02], [2.556, -0.017, 7.01], [3.827, 4.504, 7.023], [1.272, 4.515, 7.022], [1.272, 1.797, 8.283], [-0.002, 2.677, 8.302], [3.817, 1.797, 8.295], [2.547, 6.304, 8.307], [2.552, 2.664, 8.32], [1.287, 5.442, 8.31], [3.818, 5.426, 8.304], [-0.02, 6.307, 8.329], [5.057, 0.176, 9.318], [0.044, 3.72, 9.376], [2.561, 3.661, 9.493], [1.3, 4.468, 9.517], [1.206, 0.874, 9.561], [3.868, 4.469, 9.555], [2.526, 0.01, 9.573], [3.806, 0.878, 9.582], [3.531, 1.844, 11.349], [0.949, 1.576, 11.367], [1.499, 3.868, 11.401], [4.076, 4.157, 11.489], [2.357, 6.307, 11.51], [4.206, 0.379, 13.259], [5.057, 2.78, 13.286], [0.706, 5.212, 13.35], [1.632, 0.375, 13.36], [2.495, 2.783, 13.36], [3.254, 5.251, 13.407], [1.611, 3.99, 15.331], [4.167, 3.988, 15.334], [3.321, 1.578, 15.335], [0.753, 1.591, 15.336], [4.99, 6.418, 15.325], [2.44, 6.418, 15.377], [5.006, 2.79, 17.306], [2.458, 2.787, 17.326], [1.592, 0.38, 17.343], [4.15, 0.383, 17.342], [3.312, 5.196, 17.351], [0.749, 5.196, 17.332], [3.277, 1.597, 19.346], [0.728, 1.601, 19.295], [5.015, 6.392, 19.331], [2.462, 6.389, 19.33], [1.615, 3.981, 19.328], [4.158, 3.993, 19.329]]}, "structure_relaxed_in_r2scan": {"lattice_angstrom": [[5.11, 0.0, 0.0], [0.0, 7.227, 0.0], [2.099, -3.065, 34.686]], "species": ["Ni", "Al", "Ni", "Al", "Ni", "Al", "Al", "Al", "Ni", "Al", "Ni", "N", "B", "N", "N", "N", "B", "B", "B", "N", "B", "B", "N", "N", "N", "B", "B", "N", "N", "N", "N", "B", "B", "B", "B", "B", "N", "B", "N", "B", "B", "N", "N", "B", "N", "N", "B", "N", "B", "N", "B", "N", "N", "N", "N", "B", "B", "B", "B", "N", "N", "N", "N", "B", "B", "B", "B", "N", "N", "N", "N", "B", "B", "B", "B", "N", "N", "N", "N", "B", "B", "B", "B", "N", "N", "N", "N", "B", "B", "B", "B", "N", "N", "N", "N", "B", "B", "B", "B", "B", "N", "B", "N", "B", "N", "B", "N", "N", "N", "B", "N", "B", "N", "B", "B", "B", "B", "B", "N", "N", "B", "N", "N", "B", "N", "B", "N", "N", "B", "B", "N", "B", "B", "B", "N", "N", "N", "B", "N", "Ni", "Al", "Ni", "Al", "Al", "Al", "Ni", "Al", "Ni", "Al", "Ni", "Ni", "Al", "Ni", "Al", "Ni", "Al", "Ni", "Al", "Ni", "Al", "Ni", "Al", "Ni", "Al", "Ni", "Al", "Ni", "Al"], "cartesian_positions_angstrom": [[4.523, 3.514, -13.427], [3.764, 1.066, -13.35], [2.904, 5.914, -13.386], [1.957, 3.519, -13.351], [1.223, 1.072, -13.312], [0.37, 5.905, -13.297], [3.672, 4.602, -11.548], [0.227, 2.406, -11.483], [2.753, 2.155, -11.396], [2.182, 7.082, -11.358], [4.783, 0.082, -11.361], [5.089, 6.307, -9.58], [3.811, 5.428, -9.61], [0.051, 2.67, -9.547], [2.487, 6.299, -9.57], [2.592, 2.667, -9.497], [3.857, 1.854, -9.516], [1.336, 1.91, -9.406], [1.229, 5.615, -9.323], [1.272, 4.52, -8.318], [2.581, 3.648, -8.327], [5.104, 3.634, -8.329], [3.837, 0.874, -8.321], [3.834, 4.524, -8.306], [1.283, 0.885, -8.298], [5.1, 0.0, -8.315], [2.555, 0.002, -8.306], [5.11, 2.713, -7.031], [2.556, 2.714, -7.026], [2.557, 6.322, -7.021], [5.113, 6.321, -7.017], [3.836, 5.415, -7.024], [3.832, 1.809, -7.027], [1.279, 1.817, -7.009], [1.279, 5.43, -6.993], [5.11, 3.61, -5.748], [3.833, 0.904, -5.749], [2.561, 3.61, -5.748], [3.836, 4.513, -5.744], [2.559, -0.0, -5.745], [-0.001, 0.0, -5.746], [1.28, 4.513, -5.745], [1.279, 0.902, -5.746], [3.833, 1.808, -4.469], [5.112, 2.709, -4.47], [-0.002, 6.322, -4.47], [3.831, 5.418, -4.47], [2.556, 2.71, -4.469], [1.277, 5.421, -4.466], [2.555, 6.323, -4.47], [1.279, 1.807, -4.468], [3.832, 4.517, -3.194], [3.832, 0.903, -3.194], [1.278, 4.517, -3.194], [1.278, 0.903, -3.194], [0.0, 0.0, -3.194], [0.0, 3.613, -3.194], [2.555, 0.0, -3.194], [2.555, 3.613, -3.194], [0.0, 6.323, -1.916], [0.0, 2.71, -1.916], [2.555, 6.323, -1.916], [2.555, 2.71, -1.916], [1.278, 1.807, -1.916], [1.278, 5.42, -1.916], [3.832, 1.807, -1.916], [3.832, 5.42, -1.916], [1.278, 0.903, -0.639], [1.278, 4.517, -0.639], [3.832, 0.903, -0.639], [3.832, 4.517, -0.639], [2.555, 3.613, -0.639], [2.555, 7.227, -0.639], [5.11, 3.613, -0.639], [5.11, 7.227, -0.639], [2.555, 2.71, 0.639], [2.555, 6.323, 0.639], [0.0, 2.71, 0.639], [0.0, 6.323, 0.639], [3.832, 5.42, 0.639], [3.832, 1.807, 0.639], [1.278, 5.42, 0.639], [1.278, 1.807, 0.639], [3.832, 4.517, 1.916], [3.832, 0.903, 1.916], [1.278, 4.517, 1.916], [1.278, 0.903, 1.916], [0.0, 0.0, 1.916], [0.0, 3.613, 1.916], [2.555, 0.0, 1.916], [2.555, 3.613, 1.916], [0.0, 6.323, 3.194], [0.0, 2.71, 3.194], [2.555, 6.323, 3.194], [2.555, 2.71, 3.194], [1.278, 1.807, 3.194], [1.278, 5.42, 3.194], [3.832, 1.807, 3.194], [3.832, 5.42, 3.194], [2.554, 3.616, 4.468], [1.28, 0.905, 4.471], [0.0, 3.615, 4.467], [1.277, 4.518, 4.468], [0.002, 0.002, 4.466], [3.833, 4.518, 4.473], [2.555, -0.001, 4.469], [3.833, 0.904, 4.47], [2.556, 2.712, 5.748], [0.001, 2.711, 5.745], [1.281, 1.808, 5.746], [0.002, 6.322, 5.745], [3.831, 1.809, 5.746], [2.556, 6.323, 5.744], [3.83, 5.42, 5.751], [1.282, 5.418, 5.745], [-0.001, 0.011, 6.994], [0.002, 3.623, 7.01], [2.552, 3.615, 7.027], [3.835, 0.904, 7.017], [1.28, 0.899, 7.019], [2.56, -0.005, 7.027], [3.831, 4.516, 7.029], [1.278, 4.522, 7.023], [1.277, 1.805, 8.306], [0.006, 2.689, 8.297], [3.822, 1.804, 8.318], [2.556, 6.326, 8.304], [2.56, 2.677, 8.319], [1.303, 5.451, 8.327], [3.826, 5.436, 8.328], [-0.007, 6.322, 8.316], [5.061, 0.189, 9.322], [0.058, 3.713, 9.405], [2.577, 3.657, 9.515], [1.312, 4.47, 9.498], [1.209, 0.874, 9.57], [3.882, 4.471, 9.548], [2.532, 0.002, 9.608], [3.811, 0.881, 9.581], [3.508, 1.864, 11.368], [0.902, 1.646, 11.364], [1.481, 3.945, 11.397], [4.054, 4.186, 11.481], [2.395, 6.399, 11.544], [4.203, 0.458, 13.296], [5.043, 2.862, 13.315], [0.676, 5.3, 13.351], [1.629, 0.466, 13.39], [2.476, 2.847, 13.351], [3.236, 5.293, 13.42], [1.578, 4.074, 15.315], [4.142, 4.061, 15.347], [3.309, 1.634, 15.334], [0.743, 1.661, 15.35], [4.987, 6.494, 15.336], [2.431, 6.48, 15.387], [4.97, 2.853, 17.305], [2.431, 2.856, 17.324], [1.581, 0.444, 17.361], [4.136, 0.444, 17.353], [3.308, 5.266, 17.366], [0.734, 5.262, 17.351], [3.249, 1.661, 19.347], [0.702, 1.659, 19.305], [4.988, 6.466, 19.368], [2.435, 6.442, 19.337], [1.594, 4.025, 19.354], [4.14, 4.053, 19.333]]}}, {"contact_face": "(100)", "contact_strains_percent": [-0.2, -5.9], "area_angstrom2": 46.2, "formula": "Al29B80N80Ni25", "electron_barrier_eV": 2.95, "hole_barrier_eV": 2.83, "interface_energy_J_per_m2": 3.95, "rough_electron_barriers_at_the_semiconductors_upper_and_lower_faces_from_the_field_in_its_middle_eV": [3.01, 2.88], "k_mesh": [4, 4, 1], "largest_force_eV_per_angstrom": 0.231, "relaxation_settled": true, "thickest_mixed_layer_angstrom": 0.0, "contact_atoms": 54, "contact_atoms_over_3.6_angstrom_from_the_semiconductors": 37, "structure_from_the_learned_potential": {"lattice_angstrom": [[-5.11, 3.613, 0.0], [-2.555, -7.227, 0.0], [1.295, -3.245, 34.873]], "species": ["Al", "Al", "Al", "Al", "Al", "Al", "Ni", "Ni", "Ni", "Ni", "Ni", "Ni", "Al", "Al", "Al", "Al", "Al", "Al", "N", "N", "N", "N", "B", "B", "B", "N", "B", "B", "B", "N", "B", "N", "N", "N", "N", "B", "B", "B", "N", "N", "N", "N", "B", "B", "B", "N", "B", "B", "B", "B", "B", "N", "B", "N", "N", "N", "N", "B", "N", "N", "B", "N", "N", "B", "B", "B", "B", "N", "N", "N", "N", "N", "N", "B", "B", "B", "B", "B", "N", "N", "N", "N", "N", "B", "B", "B", "B", "B", "N", "N", "N", "N", "N", "B", "B", "B", "B", "B", "N", "N", "N", "N", "N", "B", "B", "B", "B", "B", "N", "N", "N", "N", "N", "B", "B", "B", "B", "B", "N", "N", "N", "N", "N", "B", "B", "B", "B", "B", "N", "B", "N", "N", "B", "N", "B", "B", "B", "N", "N", "B", "N", "N", "N", "N", "B", "B", "B", "B", "B", "B", "N", "B", "B", "B", "N", "N", "N", "N", "B", "N", "N", "N", "B", "B", "B", "N", "N", "B", "B", "B", "B", "N", "N", "B", "B", "N", "N", "N", "Al", "Ni", "Al", "Al", "Al", "Al", "Ni", "Ni", "Ni", "Ni", "Ni", "Ni", "Al", "Al", "Al", "Al", "Al", "Al", "Ni", "Ni", "Ni", "Ni", "Ni", "Ni", "Al", "Al", "Al", "Al", "Al", "Al", "Ni", "Ni", "Ni", "Ni", "Ni", "Ni"], "cartesian_positions_angstrom": [[-4.553, 2.189, -14.514], [-3.277, -0.261, -14.511], [-5.813, -1.472, -14.494], [-3.259, -6.258, -14.49], [-1.988, -2.652, -14.486], [-4.53, -3.826, -14.477], [-2.657, 1.587, -13.08], [-5.156, 0.355, -13.058], [-1.405, -0.818, -13.013], [-2.604, -4.463, -12.999], [-6.467, -3.294, -12.883], [-3.834, -2.038, -12.832], [-5.705, -1.384, -11.59], [-3.25, -6.267, -11.547], [-4.755, 2.111, -11.482], [-2.002, -2.741, -11.471], [-4.64, -3.972, -11.455], [-3.172, -0.066, -11.374], [-5.099, 2.651, -9.587], [-5.119, -1.015, -9.586], [-2.605, -0.931, -9.585], [-5.069, -4.523, -9.589], [-1.282, -1.797, -9.573], [-3.787, -5.382, -9.545], [-3.797, 1.847, -9.502], [-2.506, -4.547, -9.494], [-3.835, -1.69, -9.33], [-6.396, -1.671, -9.274], [-0.012, -0.027, -8.328], [-1.28, 0.874, -8.326], [-5.092, -3.648, -8.306], [-1.27, -2.726, -8.301], [-3.819, 0.875, -8.307], [-3.816, -2.742, -8.303], [-6.383, -2.764, -8.302], [-2.546, -0.001, -8.299], [-5.11, 0.037, -8.282], [-2.528, -3.619, -8.277], [-5.113, 2.692, -7.028], [-5.104, -4.542, -7.024], [-5.112, -0.91, -7.026], [-2.556, -0.91, -7.02], [-3.83, -5.447, -7.015], [-1.276, -1.814, -7.009], [-3.834, 1.8, -7.003], [-2.559, -4.53, -7.006], [-3.827, -1.806, -6.98], [-6.394, -1.813, -6.979], [-2.556, -7.238, -5.743], [-5.104, -3.629, -5.74], [-2.55, -0.002, -5.73], [-3.832, 0.897, -5.743], [-5.111, 0.004, -5.729], [-3.827, -6.333, -5.741], [-1.281, -2.717, -5.743], [-3.833, -2.72, -5.739], [-6.384, -2.726, -5.743], [-2.554, -3.623, -5.729], [-5.11, 2.704, -4.475], [-5.111, -0.908, -4.468], [-3.829, 1.805, -4.459], [-2.553, -0.912, -4.467], [-5.102, -4.525, -4.473], [-3.824, -5.425, -4.457], [-3.832, -1.81, -4.455], [-6.387, -1.811, -4.456], [-1.274, -1.813, -4.459], [-2.552, -4.519, -4.465], [-3.832, -2.71, -3.194], [-3.832, 0.903, -3.194], [-1.278, -2.71, -3.194], [-3.832, -6.323, -3.194], [-6.387, -2.71, -3.194], [-2.555, 0.0, -3.194], [-5.11, -3.613, -3.194], [0.0, 0.0, -3.194], [-2.555, -3.613, -3.194], [-5.11, 0.0, -3.194], [-2.555, -0.903, -1.916], [-5.11, -4.517, -1.916], [-5.11, 2.71, -1.916], [-2.555, -4.517, -1.916], [-5.11, -0.903, -1.916], [-3.832, -5.42, -1.916], [-3.832, -1.807, -1.916], [-6.387, -1.807, -1.916], [-1.278, -1.807, -1.916], [-3.832, 1.807, -1.916], [-3.832, -6.323, -0.639], [-3.832, -2.71, -0.639], [-6.387, -2.71, -0.639], [-1.278, -2.71, -0.639], [-3.832, 0.903, -0.639], [-2.555, -3.613, -0.639], [-2.555, 0.0, -0.639], [-5.11, 0.0, -0.639], [-2.555, -7.227, -0.639], [-5.11, -3.613, -0.639], [-2.555, -4.517, 0.639], [-2.555, -0.903, 0.639], [-5.11, -0.903, 0.639], [-5.11, 2.71, 0.639], [-5.11, -4.517, 0.639], [-1.278, -1.807, 0.639], [-3.832, -5.42, 0.639], [-3.832, 1.807, 0.639], [-6.387, -1.807, 0.639], [-3.832, -1.807, 0.639], [-1.278, -2.71, 1.916], [-3.832, -6.323, 1.916], [-3.832, 0.903, 1.916], [-6.387, -2.71, 1.916], [-3.832, -2.71, 1.916], [-2.555, -7.227, 1.916], [-2.555, -3.613, 1.916], [-5.11, -3.613, 1.916], [-5.11, 0.0, 1.916], [-2.555, 0.0, 1.916], [-5.11, 2.71, 3.194], [-2.555, -4.517, 3.194], [-5.11, -4.517, 3.194], [-5.11, -0.903, 3.194], [-2.555, -0.903, 3.194], [-6.387, -1.807, 3.194], [-1.278, -1.807, 3.194], [-3.832, -1.807, 3.194], [-3.832, 1.807, 3.194], [-3.832, -5.42, 3.194], [-3.828, -2.714, 4.466], [-5.107, -0.004, 4.458], [-3.83, -6.328, 4.47], [-6.387, -2.715, 4.471], [-2.553, 0.0, 4.456], [-1.274, -2.714, 4.469], [-5.106, -3.614, 4.456], [-2.553, -7.229, 4.457], [-2.55, -3.616, 4.46], [-3.833, 0.897, 4.468], [-5.101, -0.912, 5.743], [-3.817, -1.816, 5.733], [-5.103, 2.708, 5.742], [-2.546, -0.902, 5.738], [-5.105, -4.518, 5.742], [-2.546, -4.522, 5.747], [-1.272, -1.807, 5.734], [-6.381, -1.816, 5.74], [-3.823, 1.806, 5.732], [-3.827, -5.423, 5.74], [-5.111, 0.012, 6.984], [-2.556, -7.221, 6.998], [-3.83, -2.716, 7.012], [-2.556, -3.614, 7.005], [-5.104, -3.62, 7.012], [-2.549, 0.0, 7.011], [-6.386, -2.722, 7.025], [-1.279, -2.708, 7.024], [-3.83, 0.902, 7.018], [-3.833, -6.325, 7.032], [-3.811, -1.804, 8.275], [-5.104, -0.925, 8.295], [-2.552, -0.899, 8.295], [-5.111, 2.7, 8.307], [-1.29, -1.778, 8.3], [-6.385, -1.816, 8.304], [-3.83, 1.821, 8.298], [-5.102, -4.539, 8.311], [-2.563, -4.544, 8.322], [-3.837, -5.424, 8.323], [-5.141, 0.126, 9.329], [-2.531, -7.131, 9.431], [-2.563, -3.518, 9.463], [-3.803, -2.666, 9.518], [-1.277, -2.777, 9.531], [-5.061, -3.56, 9.53], [-2.563, 0.012, 9.567], [-6.359, -2.739, 9.56], [-3.883, 0.866, 9.577], [-1.273, 0.86, 9.599], [-3.209, -1.459, 11.215], [-1.81, -3.527, 11.385], [-6.01, -2.217, 11.402], [-4.487, 1.408, 11.395], [-4.397, -4.582, 11.4], [-0.97, 0.099, 11.457], [-4.983, -0.51, 12.811], [-2.686, -5.317, 12.912], [-6.475, -4.058, 12.928], [-2.651, 0.803, 12.957], [-1.308, -1.693, 12.954], [-3.899, -2.88, 12.984], [-1.939, -3.507, 14.314], [-5.798, -2.265, 14.396], [-3.228, -1.066, 14.411], [-4.537, 1.324, 14.418], [-0.71, 0.131, 14.426], [-4.546, -4.679, 14.434], [-5.173, -0.478, 15.901], [-3.871, -2.877, 15.88], [-2.585, -5.273, 15.871], [-6.45, -4.08, 15.906], [-2.624, 0.734, 15.908], [-1.335, -1.702, 15.881], [-4.531, 1.334, 17.402], [-3.251, -1.082, 17.399], [-1.971, -3.482, 17.4], [-5.797, -2.281, 17.397], [-4.521, -4.681, 17.385], [-0.694, 0.127, 17.374], [-5.169, -0.473, 18.906], [-3.886, -2.896, 18.902], [-2.615, -5.304, 18.876], [-6.442, -4.084, 18.903], [-2.595, 0.737, 18.875], [-1.329, -1.664, 18.897]]}, "structure_relaxed_in_r2scan": {"lattice_angstrom": [[-5.11, 3.613, 0.0], [-2.555, -7.227, 0.0], [1.314, -3.485, 34.953]], "species": ["Al", "Al", "Al", "Al", "Al", "Al", "Ni", "Ni", "Ni", "Ni", "Ni", "Ni", "Al", "Al", "Al", "Al", "Al", "Al", "N", "N", "N", "N", "B", "B", "B", "N", "B", "B", "B", "N", "B", "N", "N", "N", "N", "B", "B", "B", "N", "N", "N", "N", "B", "B", "B", "N", "B", "B", "B", "B", "B", "N", "B", "N", "N", "N", "N", "B", "N", "N", "B", "N", "N", "B", "B", "B", "B", "N", "N", "N", "N", "N", "N", "B", "B", "B", "B", "B", "N", "N", "N", "N", "N", "B", "B", "B", "B", "B", "N", "N", "N", "N", "N", "B", "B", "B", "B", "B", "N", "N", "N", "N", "N", "B", "B", "B", "B", "B", "N", "N", "N", "N", "N", "B", "B", "B", "B", "B", "N", "N", "N", "N", "N", "B", "B", "B", "B", "B", "N", "B", "N", "N", "B", "N", "B", "B", "B", "N", "N", "B", "N", "N", "N", "N", "B", "B", "B", "B", "B", "B", "N", "B", "B", "B", "N", "N", "N", "N", "B", "N", "N", "N", "B", "B", "B", "N", "N", "B", "B", "B", "B", "N", "N", "B", "B", "N", "N", "N", "Al", "Ni", "Al", "Al", "Al", "Al", "Ni", "Ni", "Ni", "Ni", "Ni", "Ni", "Al", "Al", "Al", "Al", "Al", "Al", "Ni", "Ni", "Ni", "Ni", "Ni", "Ni", "Al", "Al", "Al", "Al", "Al", "Al", "Ni", "Ni", "Ni", "Ni", "Ni", "Ni"], "cartesian_positions_angstrom": [[-4.504, 2.396, -14.518], [-3.251, -0.06, -14.517], [-5.786, -1.289, -14.493], [-3.233, -6.073, -14.516], [-1.971, -2.453, -14.51], [-4.516, -3.633, -14.476], [-2.62, 1.768, -13.057], [-5.136, 0.554, -13.08], [-1.365, -0.637, -13.032], [-2.593, -4.266, -13.058], [-6.427, -3.106, -12.824], [-3.81, -1.8, -12.837], [-5.68, -1.18, -11.562], [-3.22, -6.042, -11.612], [-4.725, 2.298, -11.479], [-1.99, -2.558, -11.545], [-4.59, -3.737, -11.394], [-3.096, 0.091, -11.294], [-5.098, 2.67, -9.576], [-5.146, -0.982, -9.592], [-2.619, -0.874, -9.574], [-5.067, -4.489, -9.57], [-1.299, -1.759, -9.61], [-3.8, -5.373, -9.558], [-3.788, 1.874, -9.532], [-2.527, -4.547, -9.492], [-3.85, -1.704, -9.43], [-6.419, -1.661, -9.298], [-0.012, -0.01, -8.341], [-1.282, 0.887, -8.318], [-5.096, -3.614, -8.316], [-1.284, -2.698, -8.322], [-3.831, 0.913, -8.316], [-3.826, -2.709, -8.307], [-6.389, -2.738, -8.294], [-2.562, 0.021, -8.306], [-5.123, 0.048, -8.324], [-2.543, -3.595, -8.304], [-5.112, 2.71, -7.029], [-5.107, -4.514, -7.025], [-5.116, -0.888, -7.034], [-2.556, -0.898, -7.022], [-3.833, -5.422, -7.032], [-1.278, -1.798, -7.034], [-3.834, 1.819, -7.023], [-2.556, -4.512, -7.009], [-3.831, -1.787, -7.011], [-6.393, -1.795, -6.992], [-2.557, -7.227, -5.752], [-5.107, -3.608, -5.751], [-2.553, 0.001, -5.746], [-3.828, 0.909, -5.75], [-5.109, 0.011, -5.747], [-3.832, -6.322, -5.751], [-1.278, -2.704, -5.749], [-3.829, -2.704, -5.749], [-6.388, -2.707, -5.745], [-2.553, -3.613, -5.744], [-5.111, 2.712, -4.474], [-5.111, -0.901, -4.473], [-3.832, 1.809, -4.47], [-2.553, -0.901, -4.47], [-5.108, -4.514, -4.476], [-3.831, -5.42, -4.469], [-3.831, -1.802, -4.468], [-6.389, -1.804, -4.464], [-1.277, -1.805, -4.468], [-2.555, -4.512, -4.468], [-3.832, -2.71, -3.194], [-3.832, 0.903, -3.194], [-1.278, -2.71, -3.194], [-3.832, -6.323, -3.194], [-6.387, -2.71, -3.194], [-2.555, 0.0, -3.194], [-5.11, -3.613, -3.194], [0.0, 0.0, -3.194], [-2.555, -3.613, -3.194], [-5.11, 0.0, -3.194], [-2.555, -0.903, -1.916], [-5.11, -4.517, -1.916], [-5.11, 2.71, -1.916], [-2.555, -4.517, -1.916], [-5.11, -0.903, -1.916], [-3.832, -5.42, -1.916], [-3.832, -1.807, -1.916], [-6.387, -1.807, -1.916], [-1.278, -1.807, -1.916], [-3.832, 1.807, -1.916], [-3.832, -6.323, -0.639], [-3.832, -2.71, -0.639], [-6.387, -2.71, -0.639], [-1.278, -2.71, -0.639], [-3.832, 0.903, -0.639], [-2.555, -3.613, -0.639], [-2.555, 0.0, -0.639], [-5.11, 0.0, -0.639], [-2.555, -7.227, -0.639], [-5.11, -3.613, -0.639], [-2.555, -4.517, 0.639], [-2.555, -0.903, 0.639], [-5.11, -0.903, 0.639], [-5.11, 2.71, 0.639], [-5.11, -4.517, 0.639], [-1.278, -1.807, 0.639], [-3.832, -5.42, 0.639], [-3.832, 1.807, 0.639], [-6.387, -1.807, 0.639], [-3.832, -1.807, 0.639], [-1.278, -2.71, 1.916], [-3.832, -6.323, 1.916], [-3.832, 0.903, 1.916], [-6.387, -2.71, 1.916], [-3.832, -2.71, 1.916], [-2.555, -7.227, 1.916], [-2.555, -3.613, 1.916], [-5.11, -3.613, 1.916], [-5.11, 0.0, 1.916], [-2.555, 0.0, 1.916], [-5.11, 2.71, 3.194], [-2.555, -4.517, 3.194], [-5.11, -4.517, 3.194], [-5.11, -0.903, 3.194], [-2.555, -0.903, 3.194], [-6.387, -1.807, 3.194], [-1.278, -1.807, 3.194], [-3.832, -1.807, 3.194], [-3.832, 1.807, 3.194], [-3.832, -5.42, 3.194], [-3.828, -2.705, 4.466], [-5.104, 0.004, 4.466], [-3.831, -6.319, 4.47], [-6.383, -2.709, 4.473], [-2.552, 0.002, 4.469], [-1.273, -2.708, 4.467], [-5.104, -3.611, 4.47], [-2.555, -7.222, 4.468], [-2.552, -3.61, 4.468], [-3.828, 0.908, 4.471], [-5.104, -0.899, 5.743], [-3.829, -1.808, 5.74], [-5.109, 2.71, 5.744], [-2.554, -0.903, 5.74], [-5.105, -4.513, 5.748], [-2.551, -4.517, 5.749], [-1.279, -1.804, 5.745], [-6.382, -1.805, 5.75], [-3.827, 1.814, 5.748], [-3.831, -5.418, 5.75], [-5.116, 0.02, 6.994], [-2.559, -7.219, 7.015], [-3.835, -2.708, 7.007], [-2.563, -3.611, 7.021], [-5.111, -3.612, 7.027], [-2.554, 0.008, 7.02], [-6.393, -2.711, 7.024], [-1.285, -2.704, 7.022], [-3.835, 0.912, 7.021], [-3.834, -6.322, 7.024], [-3.815, -1.79, 8.28], [-5.114, -0.922, 8.283], [-2.552, -0.89, 8.289], [-5.112, 2.713, 8.31], [-1.289, -1.772, 8.316], [-6.392, -1.814, 8.321], [-3.838, 1.82, 8.322], [-5.103, -4.533, 8.317], [-2.567, -4.541, 8.32], [-3.839, -5.428, 8.335], [-5.147, 0.115, 9.341], [-2.521, -7.161, 9.506], [-2.564, -3.521, 9.478], [-3.8, -2.65, 9.515], [-1.283, -2.779, 9.528], [-5.052, -3.558, 9.552], [-2.576, 0.004, 9.598], [-6.352, -2.738, 9.56], [-3.889, 0.869, 9.58], [-1.284, 0.873, 9.604], [-3.176, -1.495, 11.197], [-1.795, -3.567, 11.402], [-5.988, -2.248, 11.396], [-4.483, 1.412, 11.368], [-4.324, -4.648, 11.391], [-0.934, 0.019, 11.468], [-4.948, -0.544, 12.776], [-2.628, -5.361, 12.946], [-6.391, -4.103, 12.928], [-2.597, 0.76, 12.962], [-1.278, -1.745, 13.008], [-3.808, -2.922, 13.003], [-1.88, -3.558, 14.362], [-5.736, -2.311, 14.402], [-3.192, -1.1, 14.42], [-4.489, 1.274, 14.419], [-0.654, 0.072, 14.435], [-4.503, -4.724, 14.447], [-5.124, -0.527, 15.945], [-3.826, -2.92, 15.898], [-2.548, -5.326, 15.872], [-6.402, -4.126, 15.934], [-2.568, 0.686, 15.924], [-1.282, -1.747, 15.912], [-4.478, 1.289, 17.445], [-3.207, -1.131, 17.434], [-1.928, -3.539, 17.436], [-5.754, -2.333, 17.44], [-4.474, -4.72, 17.424], [-0.64, 0.087, 17.414], [-5.124, -0.522, 18.968], [-3.837, -2.938, 18.973], [-2.575, -5.346, 18.923], [-6.401, -4.131, 18.982], [-2.538, 0.686, 18.898], [-1.288, -1.711, 18.931]]}}], "notes_on_the_results": {"notes": ["the search could add or remove atoms at the chemical potentials given, as if from a reservoir, and the interface energy includes what that gained; had the two crystals been their only source, with pure elements left over, the same cells would give 4.23 J/m², or less if those elements reacted in turn"]}, "run_times": ["structure search with the learned potential PET-MAD, 2 runs (168 to 214 atoms): 765 to 1,503 s each on 16 vCPUs (AMD EPYC).", "r²SCAN relaxation in our DFT code, 2 runs (168 to 214 atoms): 355 to 494 s each on 16 vCPUs (Intel Xeon).", "r²SCAN single point in our DFT code (168 atoms): 741 s on 16 vCPUs (Intel Xeon).", "r²SCAN single point in our DFT code (214 atoms): 207 s on 16 vCPUs (Intel Xeon)."]}